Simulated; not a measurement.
{"formula": "Sr2MgReO6", "space_group": "I4/m", "property": "magnetic moments under pressure", "method": {"name": "r²SCAN, from cells of slightly less and more volume with the shape and atoms relaxed, at 0 K", "program": "dft", "known_error": "In our tests of r²SCAN on three strongly magnetic metals, the net moment's fall with pressure was within 12% of the measured one in two of them, but three times too small in YFe₂, and in 29 crystals whose d ln m/d ln V was 1 or more, another meta-GGA found no magnetic order in half, and typically differed by a factor of two in the rest."}, "notes": ["The values leave out spin–orbit coupling.", "The remaining notes are on the crystal's structure and ground state.", "Without a U, r²SCAN can turn an insulating oxide or halide with moments into a metal.", "The magnetic orders were compared without spin–orbit coupling, which is strong on Re, and can change which is lowest.", "r²SCAN can give a metal moments that are too large, or that the real one lacks, and can choose the wrong order."], "caution": "Some of these results are doubtful; see the notes after them.", "values": {"log_moment_slope_with_log_volume": 0.07, "hydrostatic_bulk_modulus_GPa": 146}, "structure": {"cell": {"a": 5.555, "c": 7.934}, "sites": [["Sr", "4d", 0, 0.5, 0.25], ["Mg", "2a", 0, 0, 0], ["Re", "2b", 0, 0, 0.5], ["O", "4e", 0, 0, 0.2583], ["O", "8h", 0.2299, 0.2874, 0]], "relaxed_in": "r²SCAN", "starting_structure": "a calculated one from the Materials Project"}, "ground_state": {"method": "r²SCAN", "program": "dft", "energy_above_hull_meV_per_atom": 0, "magnetic_order": "ferromagnetic"}, "notes_on_the_results": {"notes": ["With 2% less and more volume (steps of 0.02 in ln V), and the shape and atoms relaxed, in the same magnetic order, the pressure changes by +3.05 and −2.78 GPa, which is a bulk modulus of 146 GPa. Each 1% of volume changes a by 0.35% and c by 0.31%.", "The integral of the spin density's size, which is 0.11 μB per atom, changes by −0.15% when squeezed and by +0.15% when stretched, so d ln m/d ln V is 0.07. The net moment doesn't change.", "Its elastic constants didn't settle whether the structure is mechanically stable, and these results are for it with its symmetry kept.", "The remaining notes are on the crystal's structure and ground state.", "The Re ions lie on a symmetry axis and, by a rough count from the net moment, may have their d level partly filled. Uniform strains that split it led to no clearly lower state, but no run started from a Jahn–Teller distortion that alternates from ion to ion. So r²SCAN could have missed a gap that needs such a distortion, or an order of the orbitals or charges."]}, "run_times": {"this_property": ["r²SCAN relaxation in a fixed cell, 7 runs (10 atoms, 9×9×9 k-mesh, spin-polarised): from 13 s (3 steps) to 59 s (4 steps) on 16 vCPUs, summing to 3.1 min."]}}